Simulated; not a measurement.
{"material": "amorphous SiO₂/largely crystalline HfO₂ with an oxide layer of 75% B and 25% Tm", "family": "dipole layers between amorphous silica and largely crystalline hafnia", "design": {"dopant": "Tm", "codopant": "B", "share": 75}, "added_cations_1e14_per_cm2": {"B": 5.44, "Tm": 1.81}, "method": "Learned potentials made this structure. NEP89 quenched the two films, and PET-MAD relaxed them, and then, with every mass set to 25 u, melted the middle of the stack at 5000 K, held it at 3200 K for 4.5 ps, cooled it to 1400 K in 9 ps and then to 100 K, and relaxed it. r²SCAN in our DFT code at 500 eV (PAW, Γ point, dipole correction) then relaxed it for up to 12 steps, towards 0.12 eV/Å. Atoms tagged 0 stayed where the potentials put them, and those tagged 2 moved as one body. The undoped stacks' and crystalline oxides' values were calculated beforehand in our DFT code, with the same PAW files. A threshold shift is the vacuum step of a blank, which is the same stack with a layer of HfO₂, less this stack's. The learned potential is poor for open 4f shells, so it melted Lu in place of Tm, and only the DFT relaxation tells the two apart. There Tm is trivalent, with its 4f electrons held in the core, so their levels are left out of the gap.", "check_against_measurements": "This method missed its check: for six elements, differences between mean shifts were 0.32 V off, where 0.25 was allowed and predicting no change gives 0.44. That supports a large change's direction, and not its size. The other quantities are unchecked. No measured shift was compared for B. No measured shift was compared for Tm.", "limits": "There is no silicon channel, gate metal or fixed charge, and the layer was put at the interface by hand. The potentials have no explicit long-range electrostatics. PET-MAD's energies favour large dipoles more than r²SCAN's do, so it probably exaggerates differences between layers. The slab's free faces can set its gap. The melt's height is fixed by an assumed volume for each oxide, which the added thickness mostly repeats.", "note": "This is one small glass. Its step scatters from glass to glass by 0.6 to 1.2 V, depending on the layer, so only the mean of many is a prediction. A state's shares are as our DFT code divides it among the atoms, and another division would give other shares.", "caution": "Some of these results are doubtful; see the notes after them.", "zero_of_the_shifts": "The blank only adds HfO₂ to HfO₂, which should shift nothing, yet its vacuum step lies 0.26 ± 0.05 V from that of the stack with no layer, for an unknown cause. So the zero of these shifts is unsure by about that much, and those from the blank were mostly more negative than the measured ones. This layer's mean shift is negative from the blank and positive from the stack with no layer, so the calculation doesn't show which way it moves a threshold.", "threshold_shift_of_all_cells_V": {"mean": -0.228, "standard_error": 0.086, "cells": 127, "mean_from_the_stack_with_no_layer": 0.036}, "r2SCAN": {"vacuum_step_hafnia_less_silica_eV": 0.243, "slab_gap_eV": 3.604, "highest_filled_state_shares": {"Si": 0.0, "O": 0.94, "Hf": 0.06, "Tm": 0.0, "B": 0.0}, "lowest_empty_state_shares": {"Si": 0.23, "O": 0.67, "Hf": 0.01, "Tm": 0.06, "B": 0.02}, "threshold_shift_V": -2.109, "largest_force_left_eV_per_angstrom": 0.36, "dopants": {"B": {"effective_coordination_number": 2.92, "oxygen_bond_angstrom": 1.368, "share_of_its_oxygens_on_Si": 0.44, "share_of_its_oxygens_on_Hf": 0.38}, "Tm": {"effective_coordination_number": 4.58, "oxygen_bond_angstrom": 2.178, "share_of_its_oxygens_on_Si": 0.75, "share_of_its_oxygens_on_Hf": 0.38}}, "Si_O_Si_bridges": 42, "oxygens_on_one_Si": 13, "O_O_bonds": 0}, "structure_from_the_learned_potentials": {"cell_angstrom": [10.5, 10.5, 29.0], "elements": "Si O O O O Si O Si O O O O O O O O Si O O O O Si Si O Si Si Si Si O O O O O O O O O Si O O O Si Si O O O Si O Si Si Si Si O O Si O O O O O O O Si Si O O Si Si O Si O O O O O O O Hf O O O O O O Hf Hf Hf Hf Hf Hf Hf O O Hf Hf Hf Hf Hf Hf Hf Hf Hf Hf O O O O O Hf O O O Hf O O Hf O O O O O O O O O O O O O Hf O O Hf O O O O O Hf O O O O O O O O Tm O O O O B B Tm O B O B B O O O B", "tags": "00000110011001011111111110001000100000011011111001110100100101001111111022111212111212111222212111111221221221112122111222122212221122221112211211111111111111111111", "positions_angstrom": [[9.438, 1.567, 7.477], [3.667, 6.087, 7.636], [10.252, 8.343, 5.856], [7.912, 2.169, 7.63], [0.241, 3.894, 8.758], [0.891, 9.464, 11.128], [3.473, 3.221, 14.802], [0.986, 3.529, 7.384], [6.335, 0.138, 7.391], [6.145, 7.112, 12.319], [4.119, 3.602, 10.726], [3.45, 8.221, 9.16], [4.907, 9.695, 5.499], [1.721, 2.416, 10.44], [9.073, 8.654, 8.356], [6.53, 9.72, 15.697], [0.826, 6.187, 14.964], [6.825, 3.418, 10.958], [1.797, 5.116, 10.111], [7.744, 1.194, 10.468], [2.776, 8.85, 15.11], [6.125, 7.807, 10.857], [8.135, 2.54, 11.571], [1.686, 8.935, 12.43], [0.115, 5.181, 9.811], [6.342, 1.71, 7.746], [2.511, 9.424, 8.569], [1.383, 8.343, 6.06], [0.187, 0.434, 11.47], [2.467, 2.821, 7.507], [5.47, 8.047, 7.44], [5.261, 2.635, 6.93], [10.114, 5.268, 11.364], [9.355, 0.16, 6.696], [1.267, 4.969, 6.71], [10.402, 2.577, 6.621], [9.43, 6.233, 9.096], [3.481, 10.419, 5.911], [10.253, 1.352, 8.871], [1.816, 10.018, 9.892], [5.422, 6.823, 9.752], [2.72, 5.62, 6.39], [2.218, 3.876, 14.012], [10.23, 5.28, 14.132], [5.719, 1.65, 9.229], [5.34, 9.259, 11.091], [2.484, 3.813, 10.86], [7.583, 8.795, 6.111], [6.082, 9.27, 6.576], [5.372, 3.105, 11.628], [5.127, 10.351, 12.32], [9.115, 7.763, 9.669], [2.229, 6.995, 5.626], [9.7, 2.676, 11.099], [9.071, 9.065, 6.767], [2.196, 9.582, 5.341], [2.322, 4.01, 12.425], [1.453, 8.596, 7.666], [3.56, 4.339, 5.723], [7.679, 7.983, 10.392], [3.37, 10.364, 7.552], [10.321, 8.346, 10.628], [4.518, 7.212, 8.448], [3.714, 2.834, 6.41], [0.576, 7.677, 14.367], [8.458, 3.898, 12.801], [1.497, 8.955, 14.08], [9.311, 5.277, 12.793], [5.512, 3.36, 13.176], [0.26, 1.706, 10.358], [1.138, 2.664, 14.242], [3.457, 1.497, 5.48], [0.196, 9.741, 21.632], [3.701, 1.967, 21.841], [7.752, 10.361, 17.574], [3.305, 3.451, 17.595], [4.847, 6.172, 16.382], [7.199, 0.495, 23.221], [5.429, 3.275, 20.146], [7.195, 9.741, 21.634], [5.537, 4.655, 18.22], [4.973, 8.164, 19.742], [1.994, 3.268, 20.033], [5.447, 6.902, 23.652], [7.215, 4.048, 19.44], [3.699, 0.494, 23.22], [4.615, 4.169, 16.357], [0.202, 9.648, 19.511], [8.921, 7.135, 18.45], [1.948, 8.332, 22.117], [8.948, 3.086, 22.137], [8.946, 4.46, 23.606], [1.949, 1.645, 23.656], [5.417, 6.744, 18.192], [5.448, 8.332, 22.117], [7.127, 2.979, 14.415], [3.681, 9.66, 19.42], [8.597, 1.934, 17.336], [7.27, 0.169, 19.598], [3.728, 4.119, 19.4], [1.59, 6.969, 18.293], [7.197, 5.752, 23.231], [3.697, 5.752, 23.231], [3.365, 0.151, 16.555], [8.947, 6.901, 23.652], [5.446, 9.706, 23.584], [10.493, 6.169, 19.105], [1.946, 4.46, 23.606], [5.449, 3.084, 22.138], [7.188, 7.95, 14.29], [3.369, 6.043, 18.896], [8.686, 6.197, 16.705], [0.197, 5.751, 23.23], [8.139, 3.97, 17.42], [3.696, 4.492, 21.652], [0.198, 0.495, 23.22], [7.21, 2.017, 18.826], [7.657, 4.706, 15.2], [3.158, 8.545, 17.556], [0.197, 4.493, 21.65], [5.447, 4.46, 23.605], [7.198, 4.494, 21.651], [1.922, 8.426, 19.948], [0.198, 1.97, 21.841], [8.95, 9.704, 23.585], [1.946, 6.901, 23.65], [3.79, 0.292, 13.052], [3.698, 7.215, 21.835], [0.197, 7.215, 21.833], [8.948, 8.331, 22.117], [7.28, 6.119, 19.161], [9.094, 3.303, 20.026], [1.95, 3.084, 22.137], [8.949, 1.644, 23.659], [7.197, 7.215, 21.834], [7.2, 1.97, 21.842], [5.923, 2.719, 15.923], [1.039, 6.247, 16.54], [0.365, 2.296, 19.417], [5.451, 1.644, 23.659], [1.949, 9.707, 23.585], [5.318, 0.242, 19.432], [8.812, 8.688, 19.935], [3.693, 9.74, 21.632], [6.249, 9.954, 13.399], [10.486, 2.396, 17.529], [0.899, 10.438, 14.393], [2.875, 1.124, 14.777], [8.39, 6.584, 12.814], [7.973, 1.615, 12.918], [1.633, 0.56, 19.365], [6.867, 8.193, 17.567], [3.104, 9.342, 16.414], [8.176, 4.991, 16.427], [10.018, 1.43, 13.761], [5.524, 1.308, 11.47], [6.618, 9.175, 14.461], [9.414, 0.745, 19.35], [7.04, 9.372, 16.922], [7.233, 7.189, 13.162], [2.183, 5.404, 14.513], [8.66, 1.846, 15.344], [0.083, 8.483, 17.91], [6.43, 1.296, 10.304]]}, "structure_after_r2SCAN": {"cell_angstrom": [10.5, 10.5, 29.0], "elements": "Si O O O O Si O Si O O O O O O O O Si O O O O Si Si O Si Si Si Si O O O O O O O O O Si O O O Si Si O O O Si O Si Si Si Si O O Si O O O O O O O Si Si O O Si Si O Si O O O O O O O Hf O O O O O O Hf Hf Hf Hf Hf Hf Hf O O Hf Hf Hf Hf Hf Hf Hf Hf Hf Hf O O O O O Hf O O O Hf O O Hf O O O O O O O O O O O O O Hf O O Hf O O O O O Hf O O O O O O O O Tm O O O O B B Tm O B O B B O O O B", "tags": "00000110011001011111111110001000100000011011111001110100100101001111111022111212111212111222212111111221221221112122111222122212221122221112211211111111111111111111", "positions_angstrom": [[9.438, 1.567, 7.477], [3.667, 6.087, 7.636], [10.252, 8.343, 5.856], [7.912, 2.169, 7.63], [0.241, 3.894, 8.758], [0.828, 9.454, 11.107], [3.266, 2.733, 14.731], [0.986, 3.529, 7.384], [6.335, 0.138, 7.391], [6.172, 7.059, 12.326], [3.897, 3.588, 10.78], [3.45, 8.221, 9.16], [4.907, 9.695, 5.499], [1.554, 2.419, 10.566], [9.073, 8.654, 8.356], [5.855, 9.554, 15.617], [0.597, 5.791, 15.026], [6.588, 3.341, 10.881], [1.678, 5.133, 10.23], [7.587, 1.142, 10.465], [2.561, 8.76, 15.085], [6.117, 7.749, 10.863], [7.957, 2.554, 11.524], [1.579, 8.842, 12.4], [0.035, 5.157, 9.834], [6.342, 1.71, 7.746], [2.511, 9.424, 8.569], [1.383, 8.343, 6.06], [0.056, 0.388, 11.449], [2.467, 2.821, 7.507], [5.47, 8.047, 7.44], [5.261, 2.635, 6.93], [9.942, 5.219, 11.347], [9.355, 0.16, 6.696], [1.267, 4.969, 6.71], [10.402, 2.577, 6.621], [9.43, 6.233, 9.096], [3.481, 10.419, 5.911], [10.253, 1.352, 8.871], [1.796, 9.996, 9.896], [5.408, 6.784, 9.745], [2.72, 5.62, 6.39], [1.962, 3.438, 14.076], [10.084, 4.924, 14.069], [5.612, 1.616, 9.181], [5.31, 9.185, 11.06], [2.292, 3.813, 10.999], [7.583, 8.795, 6.111], [6.082, 9.27, 6.576], [5.166, 3.042, 11.604], [5.014, 10.277, 12.269], [9.092, 7.748, 9.657], [2.229, 6.995, 5.626], [9.49, 2.695, 10.985], [9.071, 9.065, 6.767], [2.196, 9.582, 5.341], [2.084, 4.006, 12.574], [1.453, 8.596, 7.666], [3.56, 4.339, 5.723], [7.661, 7.94, 10.383], [3.37, 10.364, 7.552], [10.281, 8.321, 10.613], [4.518, 7.212, 8.448], [3.714, 2.834, 6.41], [0.709, 7.167, 14.156], [8.12, 3.938, 12.664], [1.302, 8.625, 14.013], [9.145, 5.179, 12.771], [5.263, 3.326, 13.142], [0.11, 1.7, 10.406], [0.901, 2.2, 14.139], [3.457, 1.497, 5.48], [-0.677, 9.628, 21.646], [2.828, 1.854, 21.854], [6.869, 10.307, 17.593], [2.665, 3.25, 17.502], [4.187, 5.978, 16.341], [6.326, 0.382, 23.235], [4.561, 3.173, 20.156], [6.322, 9.628, 21.648], [4.75, 4.548, 18.242], [4.124, 8.051, 19.788], [1.127, 3.142, 19.997], [4.574, 6.789, 23.666], [6.368, 3.98, 19.507], [2.826, 0.38, 23.233], [4.06, 3.987, 16.368], [-0.642, 9.562, 19.544], [8.105, 7.017, 18.554], [1.074, 8.219, 22.13], [8.075, 2.972, 22.15], [8.073, 4.346, 23.619], [1.076, 1.532, 23.67], [4.567, 6.636, 18.208], [4.575, 8.219, 22.13], [6.856, 2.931, 14.362], [2.877, 9.562, 19.449], [7.574, 1.954, 17.258], [6.451, 0.097, 19.655], [2.871, 3.933, 19.358], [0.768, 6.851, 18.367], [6.324, 5.638, 23.245], [2.824, 5.639, 23.244], [2.869, -0.078, 16.74], [8.074, 6.788, 23.665], [4.573, 9.593, 23.597], [9.672, 6.0, 19.112], [1.072, 4.346, 23.619], [4.576, 2.97, 22.151], [7.123, 8.029, 14.292], [2.538, 5.872, 18.884], [7.865, 6.28, 16.732], [-0.676, 5.638, 23.243], [7.413, 4.049, 17.517], [2.823, 4.378, 21.665], [-0.674, 0.382, 23.233], [6.336, 1.953, 18.852], [7.486, 4.577, 15.18], [2.498, 8.272, 17.561], [-0.676, 4.38, 21.664], [4.574, 4.347, 23.619], [6.325, 4.38, 21.664], [1.089, 8.317, 19.949], [-0.675, 1.857, 21.855], [8.078, 9.591, 23.598], [1.073, 6.788, 23.664], [3.65, 0.08, 13.003], [2.825, 7.102, 21.848], [-0.676, 7.102, 21.847], [8.075, 8.217, 22.13], [6.418, 6.059, 19.21], [8.217, 3.22, 20.057], [1.077, 2.971, 22.15], [8.076, 1.531, 23.672], [6.324, 7.101, 21.847], [6.327, 1.856, 21.856], [5.718, 2.686, 15.979], [0.393, 6.121, 16.548], [-0.563, 2.199, 19.43], [4.578, 1.531, 23.672], [1.076, 9.593, 23.598], [4.488, 0.152, 19.528], [7.944, 8.582, 19.946], [2.82, 9.627, 21.645], [6.177, 9.966, 13.34], [9.495, 2.278, 17.562], [0.482, 9.971, 14.398], [2.608, 0.698, 14.77], [8.41, 6.596, 12.969], [7.825, 1.628, 12.865], [0.758, 0.453, 19.33], [5.905, 8.161, 17.6], [2.636, 9.122, 16.494], [7.603, 4.987, 16.486], [9.628, 1.052, 13.951], [5.332, 1.253, 11.426], [6.347, 9.148, 14.432], [8.536, 0.63, 19.528], [6.203, 9.292, 16.938], [7.228, 7.204, 13.214], [1.89, 4.771, 15.004], [8.118, 1.582, 15.319], [-0.732, 8.34, 17.964], [6.281, 1.265, 10.282]]}, "notes_on_the_results": {"known_limit": "Where our DFT code holds a lanthanide's 4f shell in the core, it uses pslibrary's PAW files with an added f projector. That projector was set by agreement with VASP, so a repeat in VASP isn't wholly independent. "}, "run_times": ["melt and quench of 2 cells with the learned potential PET-MAD, 64 runs (164 atoms): 2,099 to 4,952 s each on 4 vCPUs (AMD EPYC, Intel Xeon).", "r²SCAN relaxation in our DFT code, 128 runs (164 atoms): 104 to 811 s each on 16 vCPUs (AMD EPYC, Intel Xeon).", "HSE06 single point in our DFT code, 4 runs (164 atoms): 453 to 1,046 s each on 16 vCPUs (AMD EPYC, Intel Xeon)."]}